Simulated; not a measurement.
{"formula": "Zn(NH3)CO3", "space_group": "Pna2_1", "property": "point defect", "of": {"defect": "interstitial O"}, "method": {"name": "DD-RSH-CAM supercell at one k-point, with the atoms held where r²SCAN+rVV10 left them after a search in PBEsol, and corrected for its size", "program": "VASP 6.6.1, with our DFT code for the band gap and the permittivities, and pydefect 0.10.1 for the correction"}, "notes": ["Charges from +2 to −2 were calculated, in a supercell of 72 atoms whose images lie 9.2 Å apart. There, at one mean-value k-point, away from Γ, VASP relaxed 16 defect structures with PBEsol, and then, with r²SCAN+rVV10, the best at each charge that the defect held. A relaxation stops, often at its first step in the second functional, once it is predicted to gain under 4 meV more in the first or 8 meV in the second, and that gain is counted. One that runs out of steps may have up to 50 meV left. The size correction (after Kumagai and Oba) uses a static permittivity of 4.5 to 5.2 by axis.", "Each charge's spin was chosen at a k-point that splits degenerate levels, and in PBEsol unless another came close there, so a higher one may be the true one. Only its likeliest places were calculated, so a lower one may have been missed. Only the nearest neighbours are listed, so longer bonds may be left out.", "The remaining notes are on the crystal's structure and ground state.", "The gap in r²SCAN+rVV10 is typically 20 to 30% too narrow, by our tests."], "caution": "Some of these results are doubtful; see the notes after them.", "structure": {"cell": {"a": 9.197, "b": 7.544, "c": 5.256}, "sites": [["Zn", "4a", 0.1426, 0.1825, 0], ["C", "4a", 0.122, 0.8616, 0.2578], ["O", "4a", 0.0148, 0.1065, 0.7241], ["O", "4a", 0.1606, 0.7188, 0.3731], ["O", "4a", 0.218, 0.9687, 0.1745], ["N", "4a", 0.0607, 0.3455, 0.2605], ["H", "4a", 0.0446, 0.6304, 0.7112], ["H", "4a", 0.0612, 0.2818, 0.4321], ["H", "4a", 0.11, 0.4654, 0.2861]], "relaxed_in": "r²SCAN+rVV10", "starting_structure": "a calculated one from the Materials Project"}, "values": {"host_band_gap_eV": 8.92, "stable_charges": [2, 1, 0, -1, -2], "transition_levels": [{"charges": "+2/+1", "above_valence_band_eV": 1.51, "below_conduction_band_eV": 7.41}, {"charges": "+1/0", "above_valence_band_eV": 2.35, "below_conduction_band_eV": 6.57}, {"charges": "0/-1", "above_valence_band_eV": 5.32, "below_conduction_band_eV": 3.6}, {"charges": "-1/-2", "above_valence_band_eV": 5.49, "below_conduction_band_eV": 3.43}]}, "ground_state": {"method": "r²SCAN+rVV10", "program": "our DFT code", "energy_above_hull_meV_per_atom": 3, "magnetic_order": "none"}, "notes_on_the_results": {"notes": ["VASP then ran DD-RSH-CAM on five of the defect's structures and on the perfect cell, with the atoms held. Those are the states that were stable in r²SCAN or might become so, and the hybrid hasn't tested any other charge. The valence-band top is the perfect cell's highest level, moved by r²SCAN's step from its k-point to the true top, and the gap of 8.9 eV is DD-RSH-CAM's by our DFT code. DD-RSH-CAM's share of exact exchange falls from 100% at short range to 41% at long range, which is the inverse of the crystal's electronic permittivity, and is half way between at 0.4 Å.", "As the Fermi level rises through the gap, the defect's charge goes from +2 to +1, then 0, then −1, then −2. (+2/+1) lies 1.51 eV above the valence-band top and 7.41 eV below the conduction-band bottom. (+1/0) lies 2.35 eV above the valence-band top and 6.57 eV below the conduction-band bottom. (0/−1) lies 5.32 eV above the valence-band top and 3.60 eV below the conduction-band bottom. (−1/−2) lies 5.49 eV above the valence-band top and 3.43 eV below the conduction-band bottom.", "Counting from the valence-band top, the study from r²SCAN+rVV10's energies, in HSE06's gap of 5.8 eV, has (+1/0) at 0.61 eV; (0/−1) at 3.08 eV; (−1/−2) at 3.10 eV. That puts (+1/0) 5.19 eV, (0/−1) 2.72 eV and (−1/−2) 2.71 eV below HSE06's conduction-band bottom.", "At a charge of −2, it has 1 C at 1.41 Å, 1 H at 1.55 Å and 1 Zn at 1.90 Å, and one Zn atom has moved 1.4 Å towards it. At a charge of −1, with one unpaired electron and 68% of the atoms' spin on one O, it has 1 C at 1.39 Å and 1 H at 1.69 Å, and one H atom has moved 1.1 Å away from it. At a charge of 0, it has 1 O at 1.44 Å and 1 H at 1.73 Å. At a charge of +1, with one unpaired electron and 70% of the atoms' spin on one O, it has 1 O at 1.36 Å. At a charge of +2, it has 2 O at 1.43 to 1.48 Å, and one Zn atom has moved 1.1 Å away from it.", "At a charge of +1, DD-RSH-CAM leaves a force of 3.9 eV/Å, net of any in the perfect cell, on an atom, so that state might gain up to some tenths of an eV by relaxing.", "The charge −1 is stable by only 0.08 eV, which is within this method's error, so it may not be stable at all. In the study in r²SCAN, the last hole at a charge of +2 and +1 is bound hardly more deeply, if at all, than one that traps itself in the perfect crystal, which gains 0.72 eV with its self-interaction avoided. So it may belong or pass to the host, and those charges may not be stable. In our tests on nine oxides of Zn, Cd or main-group metals, DD-RSH-CAM's gap was always wider than the measured one, by 0.7 eV on average. So this gap may be too wide, and levels may lie nearer one edge or both than is given."], "on_the_method": {"known_error": "This sort of defect wasn't checked systematically, but donors' levels deeper than 0.1 eV were 0.4 eV from measured ones on average, and anion vacancies' 0.2 eV."}}, "run_times": {"this_property": ["Our DFT code, r²SCAN DFPT permittivity and Born charges with their ground state (36 atoms, 45 k-points, further k-points of its own for the field's response): 20 s on 16 vCPUs (AMD EPYC).", "Our DFT code, RPA@r²SCAN dielectric matrix at one q-point with its ground state (36 atoms, 2 k-points, 1,521 empty bands, 150 eV screening cutoff): 33 s on 16 vCPUs (AMD EPYC).", "Our DFT code, DD-RSH-CAM single point (36 atoms, 18 k-points): 60 s on 16 vCPUs (AMD EPYC).", "Our DFT code, r²SCAN single point (36 atoms, 45 k-points): 16 s on 4 vCPUs (AMD EPYC).", "Our DFT code, r²SCAN single point (36 atoms, 120 k-points): 16 s on 16 vCPUs (AMD EPYC).", "Our DFT code, r²SCAN single point with band energies (36 atoms, 45 k-points, bands at 54 k-points): 19 s on 16 vCPUs (AMD EPYC).", "Our DFT code, r²SCAN single point with band energies (36 atoms, 45 k-points, bands at 4 k-points): 25 s on 4 vCPUs (AMD EPYC).", "Our DFT code, HSE06 single point (36 atoms, 18 k-points): 58 s on 16 vCPUs (AMD EPYC).", "Our DFT code, r²SCAN single point with band energies (36 atoms, 64 k-points, bands at 4 k-points): 11 s on 16 vCPUs (AMD EPYC).", "Our DFT code, r²SCAN DFPT Γ-point phonons, permittivity and Born charges with their ground state (36 atoms, 45 k-points, further k-points of its own for the field's response): 84 s on 16 vCPUs (AMD EPYC).", "pydefect, finite-size charge corrections, 19 runs: 2 to 3 s each on 4 vCPUs, summing to 44 s.", "Its runs, timed or not, include those on the perfect crystal, and the semilocal search for the defect's structures."]}}